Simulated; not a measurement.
{"formula": "SrAlNbO5", "space_group": "C2/c", "property": "relaxed structure and formation energy", "method": {"name": "r²SCAN", "program": "dft", "known_error": "On oxides and halides in our tests, it missed measured formation enthalpies by 0.07 eV per atom and volumes by 1% on average. Its competing phases and elements may have used any of our builds. Put on one zero, their energies agreed within 0.13 meV per atom in nine of ten, but about one magnetic run in fifty ended in another state."}, "notes": ["A learned potential took the relaxation's first steps, and DFT finished it. No distortion of lower symmetry was looked for, except any that an order of spins or orbitals brings, so the crystal may be unstable against one.", "The hull is built from a list of measured and predicted phases of these elements, in the same method. Most of those were relaxed by a learned potential and then loosely by DFT, which in a few left the potential's cell as it was.", "In our tests the cohesive energies of 22 transition metals missed by 0.4 eV per atom on average, and a compound carries its elements' errors in proportion.", "A label such as O1 counts that element's sites, in the structure's order.", "The formation energy is relative to fcc Sr (ferromagnetic in r²SCAN, unlike the real metal; the moments lower that metal by about 8 meV per Sr atom), fcc Al, bcc Nb and O₂ molecules.", "Our list of phases has no other structure of this formula, so none was compared.", "In a wide-gap oxide of Ti, V, Nb, Ta, Mo or W, the gap in r²SCAN is typically 0 to 15% below the measured edge of absorption, by our tests."], "structure": {"cell": {"a": 6.871, "b": 9.131, "c": 7.438, "beta": 114.37}, "sites": [["Sr", "4e", 0, 0.3313, 0.25], ["Al", "4e", 0, 0.6863, 0.25], ["Nb", "4a", 0, 0, 0], ["O", "4e", 0, 0.0639, 0.25], ["O", "8f", 0.0941, 0.2031, 0.6068], ["O", "8f", 0.1978, 0.4355, 0.9063]], "relaxed_in": "r²SCAN", "before_relaxation": {"source": "a calculated one from the Alexandria database", "space_group": "C2/c", "cell": {"a": 6.983, "b": 9.224, "c": 7.564, "beta": 114.82}, "sites": [["Sr", "4e", 0, 0.3305, 0.25], ["Al", "4e", 0, 0.686, 0.25], ["Nb", "4a", 0, 0, 0], ["O", "4e", 0, 0.0638, 0.25], ["O", "8f", 0.0931, 0.2045, 0.6071], ["O", "8f", 0.1972, 0.4367, 0.9035]]}}, "values": {"formation_energy_eV_per_atom": -3.216, "energy_above_hull_meV_per_atom": 21, "cohesive_energy_eV_per_atom": 6.47, "band_gap_eV": 3.7, "gap_is_direct": false, "least_direct_gap_eV": 3.79, "density_g_per_cm3": 4.49, "volume_Å3_per_atom": 13.28, "magnetic_order": "none", "dimensions_of_bonding": 3, "is_polar": false, "nearest_neighbours_Å": {"Al–O": 1.77, "Nb–O": 1.95, "Sr–O": 2.44}, "neighbours": {"Sr": "9 O (7 at 2.44 to 2.72 and 2 at 3.49 Å) and 1 Al at 3.24 Å [2 more O at 3.69 Å]", "Al": "4 O at 1.77 Å [AlO₄ tetrahedron, angles 102 to 112°]", "Nb": "6 O (2 at 1.95, 2 at 1.99 and 2 at 2.02 Å) [NbO₆ octahedron]", "O1": "2 Nb at 1.95 Å (145° apart) and 1 Sr at 2.44 Å", "O2": "1 Al at 1.77 Å, 1 Nb at 2.02 Å (Al–O–Nb 129°) and 2 Sr at 2.56 and 2.72 Å", "O3": "1 Al at 1.77 Å, 1 Nb at 1.99 Å (Al–O–Nb 146°) and 2 Sr at 2.53 and 3.49 Å"}, "shortest_distances_of_other_pairs_Å": {"Al–Nb": 3.42, "Sr–Nb": 3.52, "Nb–Nb": 3.72}, "lowest_mixture_of_other_formulas": [{"formula": "Sr2AlNbO6", "space_group": "Fm-3m", "share_of_atoms": 0.417, "formation_energy_eV_per_atom": -3.295, "structure_is_from": "the Materials Project"}, {"formula": "SrNb2O6", "space_group": "P2_1/c", "share_of_atoms": 0.375, "formation_energy_eV_per_atom": -3.131, "structure_is_from": "the Materials Project"}, {"formula": "Al2O3", "space_group": "R-3c", "share_of_atoms": 0.208, "formation_energy_eV_per_atom": -3.308, "structure_is_from": "the Materials Project"}], "energy_above_that_mixture_meV_per_atom": 21}, "notes_on_the_results": {"notes": ["Through its 9 O, Sr shares edges with 4 Sr, 3 Al and 4 Nb, and corners with 2 Al and 2 Nb. Through its 4 O, Al shares edges with 3 Sr, and corners with 2 Sr and 4 Nb. Through its 6 O, Nb shares edges with 4 Sr, and corners with 2 Sr, 4 Al and 2 Nb (Nb–O–Nb 145°).", "No moments survive from a start with parallel spins.", "The band gap is indirect, from a point near k = (0.4, 0, −0.14) to Γ. The least direct gap lies at a point near k = (0.27, 0, −0.01). Here k is in the reciprocal axes of the conventional cell."]}, "run_times": {"relaxation_and_ground_state": ["The learned potential PET-MAD, first guess at the structure, which DFT may not use (16 atoms): 11 s on 4 vCPUs (Intel Xeon).", "r²SCAN single point (16 atoms, 45 k-points, spin-polarised): 12 s on 4 vCPUs (AMD EPYC).", "r²SCAN single point (16 atoms, 175 k-points): 12 s on 16 vCPUs (AMD EPYC).", "r²SCAN relaxation (16 atoms, 45 k-points, 5 steps): 11 s on 16 vCPUs (AMD EPYC).", "r²SCAN single point with band energies (16 atoms, 45 k-points, bands at 117 k-points): 12 s on 16 vCPUs (AMD EPYC).", "r²SCAN single point with band energies (16 atoms, 45 k-points, bands at 25 k-points): 12 s on 4 vCPUs (AMD EPYC).", "Together these used 12 vCPU-minutes."]}}